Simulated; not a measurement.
{"formula": "CsKPbBr4", "space_group": "I4mm", "property": "band gap", "method": {"name": "HSE06, without phonons or spin–orbit coupling, but for the values that name the coupling", "program": "dft", "known_error": "In our tests on ten halides of Tl or Pb, HSE06 without spin–orbit coupling missed the measured gap by 0.3 eV on average, either way."}, "notes": ["The change that spin–orbit coupling makes to the gap is from HSE06 made self-consistent with it.", "If this is a halide perovskite, its gap with the coupling is far too narrow: in our tests by 0.5 eV with germanium, and in static cubic cells by 1.1 to 2.1 with tin and 1.5 with lead.", "Coordinates of k are in the reciprocal axes of the conventional cell."], "values": {"band_gap_eV": 2.87, "gap_type": "direct", "valence_top_at": "zone-boundary point k = (0.5, 0.5, 0)", "conduction_bottom_at": "zone-boundary point k = (0.5, 0.5, 0)", "least_direct_gap_eV": 2.87, "band_gap_with_spin_orbit_eV": 1.98, "least_direct_gap_with_spin_orbit_eV": 1.98}, "structure": {"cell": {"a": 5.82, "c": 17.342}, "sites": [["Cs", "2a", 0, 0, 0], ["K", "2a", 0, 0, 0.2733], ["Pb", "2a", 0, 0, 0.6347], ["Br", "2a", 0, 0, 0.4593], ["Br", "2a", 0, 0, 0.803], ["Br", "4b", 0, 0.5, 0.1462]], "relaxed_in": "r²SCAN+rVV10", "starting_structure": "a calculated one from the Alexandria database"}, "ground_state": {"method": "r²SCAN+rVV10", "program": "dft", "energy_above_hull_meV_per_atom": 86, "band_gap_eV": 2.56, "band_gap_with_spin_orbit_eV": 1.69, "magnetic_order": "none"}, "run_times": {"this_property": ["HSE06 single point with band energies, 2 runs (7 atoms, bands at 1 k-point): 13 s (32 k-points) and 14 s (16 k-points) on 16 vCPUs (Intel Xeon).", "HSE06+SOC single point with band energies (7 atoms, 16 k-points, bands at 1 k-point): 34 s on 16 vCPUs (Intel Xeon).", "Together these used 16 vCPU-minutes."]}}